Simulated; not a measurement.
{"formula": "Fe2BP3O12", "space_group": "P6_3/m", "property": "relaxed structure and ground state", "method": {"name": "r²SCANh", "program": "dft", "in_general": "The crystal is relaxed with density functional theory in a plane-wave PAW code, using r²SCANh, a hybrid of r²SCAN with a tenth of exact exchange, with spin. DFT starts from a learned potential's guess (PET-MAD or PET-OMat) where that lies near the starting structure, and from the starting structure too where the guess goes far. A few collinear magnetic orders are tried wherever a moment survives, and the relaxation keeps the starting symmetry unless such an order lowers it. All this is at 0 K, for perfectly ordered crystals, without zero-point energy, spin–orbit coupling, a Hubbard U or long-range dispersion forces. Here r²SCAN relaxes each crystal first and searches its magnetic orders. r²SCANh then relaxes it again on a coarser k-mesh, and its energy is corrected to the usual mesh by the change that r²SCAN shows between the two. That leaves an error of about 2 meV per atom in an insulator, and up to 20 in a metal. Where both functionals give a crystal no moments and a gap of over 0.15 eV, and r²SCAN shows that the coarser mesh displaces its structure, that is corrected in the same way."}, "structure": {"cell": {"a": 8.025, "c": 7.41}, "sites": [["Fe", "4f", "1/3", "2/3", 0.0479], ["B", "2a", 0, 0, 0.25], ["P", "6h", 0.3604, 0.0446, 0.25], ["O", "6h", 0.0562, 0.1897, 0.25], ["O", "6h", 0.1262, 0.5216, 0.25], ["O", "12i", 0.1628, 0.7281, 0.58]], "relaxed_in": "r²SCANh", "starting_structure": "a measured one from the Crystallography Open Database", "before_relaxation": {"space_group": "P6_3/m", "cell": {"a": 8.031, "c": 7.409}, "sites": [["Fe", "4f", "1/3", "2/3", 0.0481], ["B", "2a", 0, 0, 0.25], ["P", "6h", 0.3604, 0.045, 0.25], ["O", "6h", 0.0571, 0.1904, 0.25], ["O", "6h", 0.1263, 0.5214, 0.25], ["O", "12i", 0.1624, 0.7282, 0.5797]]}}, "values": {"volume_Å3_per_atom": 11.48, "density_g_per_cm3": 3.27, "formation_energy_eV_per_atom": -2.308, "band_gap_eV": 3.62, "least_direct_gap_eV": 3.66, "magnetic_order": "antiferromagnetic", "net_spin_moment_μB_per_formula_unit": 0.0, "largest_atomic_spin_moment_μB": 4.01}, "measured": ["Measured at an unlisted temperature: a = 8.031 Å and c = 7.409 Å (Zhang et al., Journal of Solid State Chemistry, 2010; COD 1563586). The relaxed volume is 0.1% smaller. In the measured cell, the relaxed fractional coordinates put every atom within 0.01 Å of its measured place."], "notes_on_the_results": {"notes": ["Relaxed Fe₂BP₃O₁₂: space group P6_3/m, 36 atoms in the primitive cell, 11.48 Å³ per atom, 3.27 g/cm³", "Neighbours: Fe has 6 O (3 at 1.92 and 3 at 2.10 Å) [FeO₆ octahedron, angles 75 to 98°]. B has 3 O at 1.35 Å. P has 4 O (2 at 1.51, 1 at 1.53 and 1 at 1.58 Å). O1 has 1 B at 1.35 Å and 1 P at 1.58 Å (B–O–P 137°). O2 has 1 P at 1.53 Å and 2 Fe at 2.10 Å. O3 has 1 P at 1.51 Å and 1 Fe at 1.92 Å (P–O–Fe 143°). The shortest Fe–Fe distance is 3.00 Å.", "Formation energy: −2.308 eV per atom, from ferromagnetic bcc Fe (space group Im-3m), α-rhombohedral B (space group R-3m), black P (space group Cmce; measured enthalpies usually start from red P or else from white P, which lies higher) and O₂ molecules.", "Magnetism: antiferromagnetic, with no net moment. Spins are opposed in all of the Fe–Fe pairs at 3.00 Å. The spins form alternating (111) layers, 1.8 Å apart. The moments within atomic spheres, whose radii are about 0.4 of each atom's shortest bond and so grow with it, are Fe ±4.01, O3 ±0.09 μB. r²SCAN searched the magnetic orders from 12 collinear starts, and its best with opposed spins was then relaxed in r²SCANh, as were parallel spins. In r²SCANh it lies 10.1 meV per Fe below them. In r²SCAN itself, the best order with opposed spins lies 19.8 meV per Fe below parallel spins.", "r²SCAN had relaxed the crystal to 11.54 Å³ per atom.", "Band gap (r²SCANh): 3.62 eV, indirect, from L to Γ. The least direct gap is 3.66 eV, at A. On this structure r²SCAN's gap is 2.28 eV, and its least direct gap is 2.31 eV."]}, "run_times": {"this_calculation": ["The learned potential PET-OMat, first guess at the structure, which DFT may not use (36 atoms): 12 s on 4 vCPUs (AMD EPYC).", "r²SCAN single point, 6 runs (36 atoms, 3×3×3 k-mesh): from 12 s (light settings) to 34 s (spin-polarised, light settings) on 4 vCPUs, summing to 2.4 min.", "r²SCAN single point, 15 runs (spin-polarised): from 5 s (36 atoms, 3×3×3 k-mesh, light settings) to 38 s (72 atoms, 32 k-points, light settings) on 16 vCPUs, summing to 4.4 min.", "r²SCAN relaxation, 2 runs (36 atoms, 3×3×3 k-mesh, spin-polarised): 10 s (5 steps) and 46 s (7 steps) on 16 vCPUs.", "r²SCANh single point, 2 runs (36 atoms, 3×3×3 k-mesh, spin-polarised): 48 to 69 s each on 16 vCPUs (AMD EPYC).", "PBEsol+U single point, 2 runs (36 atoms, 2×2×2 k-mesh, spin-polarised): 17 s each on 4 vCPUs (AMD EPYC).", "r²SCANh single point, 2 runs (36 atoms, 3×3×3 k-mesh, spin-polarised): 2.9 to 5.9 min each on 16 vCPUs.", "r²SCANh relaxation, 2 runs (36 atoms, 3×3×3 k-mesh, spin-polarised, 6 steps): 2.7 to 4.5 min each on 16 vCPUs.", "r²SCAN single point with band energies, 2 runs (36 atoms, 5×5×5 k-mesh, spin-polarised): 52 s (bands at 39 k-points) and 2.6 min (bands at 52 k-points) on 16 vCPUs (Intel Xeon).", "r²SCANh single point with band energies (36 atoms, 3×3×3 k-mesh, bands at 2 k-points, spin-polarised): 2.0 min on 16 vCPUs (Intel Xeon).", "Together these used 7.9 vCPU-hours."]}}